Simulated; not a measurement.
{"formula": "Cu2HgSiTe3S", "space_group": "Cm", "property": "point defect", "of": {"defect": "La on Hg's site"}, "method": {"name": "HSE06 supercell at one k-point, with the atoms held where r²SCAN+rVV10 left them after a search in PBEsol, and corrected for its size", "program": "VASP 6.6.1, with our DFT code for the band gap and the permittivities, and pydefect 0.10.1 for the correction"}, "notes": ["Only the nearest neighbours are listed, so longer bonds may be left out.", "A shallow level's depth isn't the hybrid's own, since the model takes its mass and permittivity from the study in r²SCAN.", "The remaining notes are on the crystal's structure and ground state.", "r²SCAN+rVV10 puts Cu's and Ag's filled d levels too high, so such a compound's gap is typically 0.6 to 1.1 eV too narrow, and can close."], "caution": "Some of these results are doubtful; see the notes after them.", "structure": {"cell": {"a": 8.411, "b": 8.466, "c": 7.002, "beta": 125.91}, "sites": [["Cu", "4b", 0, 0.2233, 0], ["Hg", "2a", 0.5018, 0, 0.4775], ["Si", "2a", 0.0093, 0, 0.455], ["Te", "2a", 0.6353, 0, 0.1895], ["Te", "4b", 0.1296, 0.2261, 0.7465], ["S", "2a", 0.0992, 0, 0.2227]], "relaxed_in": "r²SCAN+rVV10", "starting_structure": "a calculated one from the Open Quantum Materials Database"}, "values": {"host_band_gap_eV": 0.79, "stable_charges": [1, 0], "transition_levels": [{"charges": "+1/0", "above_valence_band_eV": 0.78, "below_conduction_band_eV": 0.01, "kind": "shallow donor"}]}, "ground_state": {"method": "r²SCAN+rVV10", "program": "our DFT code", "energy_above_hull_meV_per_atom": 45, "magnetic_order": "none"}, "notes_on_the_results": {"notes": ["Charges from +1 to −1 were calculated, in a supercell of 48 atoms whose images lie 11.0 Å apart. There, at one mean-value k-point, away from Γ, VASP relaxed ten defect structures with PBEsol, and then, with r²SCAN+rVV10, the best at each charge that the defect held. A relaxation stops, often at its first step in the second functional, once it is predicted to gain under 4 meV more in the first or 8 meV in the second, and that gain is counted. One that runs out of steps may have up to 50 meV left. The size correction (after Kumagai and Oba) uses a static permittivity of 12.1 to 16.6 by axis, from our DFT code's perturbation theory with r²SCAN. That functional gives this crystal a direct gap of only 0.38 eV, so the permittivity is a rough one, from a coarse k-mesh that avoids the points of high symmetry.", "VASP then ran HSE06 on two of the defect's structures and on the perfect cell, with the atoms held. Those are the states that were stable in r²SCAN or might become so, with any other spin that lay lowest in PBEsol but that neither of the two could hold, and the hybrid hasn't tested any other charge. The valence-band top is the perfect cell's highest level, moved by r²SCAN's step from its k-point to the true top, and the gap of 0.8 eV is HSE06's by our DFT code. These values leave out spin–orbit coupling, which narrows the ground state's gap by 0.06 eV.", "As the Fermi level rises through the gap, the defect's charge goes from +1 to 0. (+1/0) is shallow: no deeper state of its electron was found, and a hydrogen-like model with a calculated band mass of 0.18 free-electron masses binds it by roughly 0.012 eV. No negative state was found to be stable in the gap.", "Counting from the valence-band top, the study from r²SCAN+rVV10's energies, in the same gap, has (+1/0) shallow, about 0.012 eV from the conduction-band bottom by a hydrogen-like model.", "At a charge of +1, it has 1 S at 2.72 Å, 5 Te at 3.05 to 3.56 Å and 2 Cu at 3.25 to 3.29 Å, where Hg had 1 S at 2.75 Å and 3 Te at 2.78 to 2.83 Å, and lies 1.2 Å off the site.", "In HSE06 some of the charge is in a band at a charge of 0, so that state is left out.", "Where La has a partly filled d or f shell, its levels are less sure, since its structures and spins come from semilocal functionals, and a hybrid too can misplace such a shell. At a charge of −1 the extra electrons spread widely from each of the search's usual starting structures that settled in PBEsol, whose conduction band lies too low. So four distorted starting structures were relaxed again at a k-point where that band lies 0.42 eV higher. The lowest structure that kept those electrons localised gave no such state back at the usual k-point, with its atoms held. A DX centre isn't ruled out.", "These further numbers aren't settled. A state at a charge of 0 isn't counted, since some of the charge is in a band. If it is counted, then by HSE06's own states, at +1 and 0, (+1/0) lies 0.43 eV inside the conduction band. The energy of so spread an electron depends on the cell. At its one k-point, the perfect crystal's lowest empty level lies 0.80 eV above the conduction-band bottom, and the electron gains up to 0.11 eV by exchange with itself."], "on_the_method": {"known_error": "Twenty donors' levels were 0.13 eV from measured ones on average, but the eight deeper than 0.1 eV were 0.3 off and the worst 1.2."}}, "run_times": {"this_property": ["Our DFT code, r²SCAN single point, 2 runs (8 atoms): 10 s (48 k-points) and 29 s (200 k-points) on 4 vCPUs (AMD EPYC).", "Our DFT code, r²SCAN single point with band energies (8 atoms, 120 k-points, bands at 172 k-points): 16 s on 16 vCPUs (AMD EPYC).", "Our DFT code, r²SCAN single point with band energies (8 atoms, 120 k-points, bands at 10 k-points): 18 s on 4 vCPUs (AMD EPYC).", "Our DFT code, HSE06 single point with band energies, 2 runs (8 atoms, 75 k-points): 2.0 min (bands at 2 k-points) and 2.6 min (bands at 5 k-points) on 16 vCPUs (AMD EPYC).", "Our DFT code, HSE06 single point (8 atoms, 75 k-points): 38 s on 16 vCPUs (AMD EPYC).", "Our DFT code, r²SCAN single point with band energies (8 atoms, 100 k-points, bands at 4 k-points): 21 s on 4 vCPUs (Intel Xeon Platinum 8488C).", "Our DFT code, r²SCAN DFPT permittivity and Born charges with their ground state (8 atoms, 45 k-points): 9.5 min on 4 vCPUs (Intel Xeon 6975P-C).", "Our DFT code, r²SCAN DFPT Γ-point phonons with their ground state (8 atoms, 45 k-points): 36 min on 4 vCPUs (AMD EPYC 9R45).", "pydefect, finite-size charge corrections, 11 runs: 2 to 3 s each on 4 vCPUs, summing to 30 s.", "Its runs, timed or not, include those on the perfect crystal, and the semilocal search for the defect's structures."]}}